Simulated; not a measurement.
{"material": "amorphous Nb₀.₆La₀.₄O₂.₁ on GaN", "family": "amorphous insulators on GaN and silicon carbide", "design": {"channel": "GaN", "host": "Nb", "guest": "La", "share": 0.4, "nitrogen": 0}, "what": "one cell of amorphous Nb₀.₆La₀.₄O₂.₁", "formula": "La12Nb18O63", "method": "Quenched from the melt with the learned potential PET-MAD, which also gave the vibrations, and relaxed with its cell in r²SCAN (our DFT code). The gap with vibrations is from one snapshot, so its difference from the gap at rest is noisy. A gap is at Γ. It passes over one filled level for every 20 anions, and up to as many empty ones that are spread over fewer than ten atoms. Our DFT code is version 0.2.0, and VASP is version 6.6.1, in our patched build r10. PET-MAD gives forces in two ways, as the gradient of its energy and by a quicker direct prediction, which needn't agree with it. This cell was quenched with the gradient, and the glasses in the method's own check against measurements with the direct forces. The optical permittivity is from r²SCAN in VASP.", "check_against_measurements": {"summary": "Barriers for holes were compared with 18 photoemission values from three groups, mostly of simple oxides on GaN. A change of insulator within one group's values was 0.63 eV off, against 1.03 eV for predicting no change, but among the metal oxides alone it was hardly better than predicting no change. Barriers for electrons failed the same check (1.6 eV off, no better than no change), and oxynitrides, the interface's own dipole and the other properties are unchecked.", "properties": {"barrier for holes": {"bar": "missed, with an error in a change of 0.63 eV, where 0.5 was allowed and predicting no change gives 1.03", "least_change_taken_as_resolved": "0.65 eV"}}, "failed": {"barrier for electrons": "an error in a change of 1.63 eV, against a bar of 0.50 and 1.60 for predicting no change"}}, "known_limit": "Against 12 measured cases on GaN and SiC, ten of this method's conduction edges were within about 0.8 eV, as often high as low. MgO's was about 3 eV too low, and that of an oxide of Al and Ti 1.5 eV too high. So a change in the barrier for electrons between insulators was no better than predicting none.", "caveats": ["By our own rule, a cell is partly crystallised if its cations' strongest Bragg peak is over half a perfect crystal's. Glassy ones have 0.15 to 0.4 of it, and some lie between.", "The hybrid's gaps of these glasses can miss those of real films by about 2 eV either way. Silica's is 9.9 eV against a measured 8.9 (Afanas'ev and Stesmans, 2000), and MgO's barriers on GaN are 2.3 eV for holes and 0.1 for electrons, against a measured 1.2 and 2.8 (Supardan and colleagues, 2019)."], "quench_ps": 14.4, "partly_crystallised": false, "density_g_cm3": 5.145, "optical_permittivity_zz": 4.271, "gap_ev": {"r2scan": 4.061, "hse06": 5.142, "dielectric_dependent_pbe0": 5.764, "dielectric_dependent_pbe0_with_vibrations": 5.415}, "cations": {"La": {"anions_around": 7.5, "median_bond_angstrom": 2.512}, "Nb": {"anions_around": 5.722, "median_bond_angstrom": 1.969}}, "largest_force_left_ev_angstrom": 0.26, "structure_from_learned_potential": {"lattice_angstrom": [[11.286, 0.0, 0.0], [0.0, 11.286, 0.0], [0.0, 0.0, 11.286]], "sites_fractional": [["La", 0.5639, 0.2894, 0.8212], ["O", 0.6584, 0.8179, 0.3758], ["Nb", 0.4201, 0.8648, 0.0174], ["La", 0.3233, 0.9691, 0.2873], ["O", 0.8476, 0.4328, 0.2975], ["La", 0.1888, 0.5923, 0.5711], ["Nb", 0.019, 0.8034, 0.7554], ["Nb", 0.5379, 0.8309, 0.4823], ["O", 0.559, 0.5375, 0.8569], ["La", 0.7426, 0.6482, 0.2541], ["O", 0.9934, 0.819, 0.3728], ["O", 0.6354, 0.9202, 0.5966], ["Nb", 0.9977, 0.9272, 0.253], ["O", 0.9341, 0.2485, 0.4208], ["O", 0.3163, 0.9432, 0.822], ["O", 0.2229, 0.1641, 0.147], ["O", 0.0841, 0.4544, 0.2243], ["Nb", 0.5263, 0.4517, 0.1479], ["O", 0.4735, 0.8038, 0.1577], ["O", 0.5512, 0.4427, 0.6363], ["Nb", 0.3615, 0.7811, 0.7535], ["O", 0.3666, 0.3605, 0.2479], ["La", 0.144, 0.0614, 0.9571], ["O", 0.8813, 0.8612, 0.683], ["O", 0.8073, 0.6514, 0.4585], ["O", 0.3814, 0.5664, 0.1238], ["O", 0.1865, 0.381, 0.0413], ["O", 0.8665, 0.2346, 0.1138], ["Nb", 0.3617, 0.6725, 0.2607], ["Nb", 0.2201, 0.3171, 0.1933], ["O", 0.9398, 0.4204, 0.9643], ["La", 0.8776, 0.2182, 0.6462], ["O", 0.4574, 0.1209, 0.678], ["Nb", 0.0938, 0.1411, 0.4635], ["O", 0.4039, 0.8025, 0.3806], ["O", 0.7351, 0.6127, 0.7031], ["Nb", 0.3189, 0.0398, 0.6773], ["Nb", 0.0369, 0.5107, 0.0613], ["O", 0.6649, 0.5277, 0.0951], ["Nb", 0.857, 0.5699, 0.5881], ["O", 0.3032, 0.5796, 0.3853], ["O", 0.883, 0.0307, 0.2949], ["O", 0.8331, 0.4094, 0.5877], ["O", 0.5373, 0.953, 0.9515], ["O", 0.0766, 0.9429, 0.8101], ["O", 0.4792, 0.3707, 0.0124], ["O", 0.2241, 0.152, 0.7628], ["O", 0.8535, 0.9653, 0.9453], ["O", 0.5331, 0.5783, 0.2912], ["O", 0.5968, 0.3457, 0.2531], ["Nb", 0.5951, 0.1055, 0.5419], ["La", 0.6888, 0.9459, 0.8194], ["O", 0.3511, 0.7385, 0.9247], ["O", 0.184, 0.7587, 0.7017], ["Nb", 0.5579, 0.5911, 0.7016], ["O", 0.139, 0.601, 0.9818], ["O", 0.0184, 0.5101, 0.4756], ["O", 0.1552, 0.4559, 0.7464], ["O", 0.2422, 0.0774, 0.5266], ["O", 0.1255, 0.0262, 0.3263], ["O", 0.0409, 0.9155, 0.0869], ["O", 0.4933, 0.0095, 0.4383], ["La", 0.7626, 0.2204, 0.289], ["O", 0.0937, 0.2532, 0.5947], ["O", 0.5353, 0.6731, 0.5424], ["O", 0.3682, 0.6119, 0.7117], ["O", 0.6985, 0.1596, 0.936], ["O", 0.9113, 0.6184, 0.0965], ["O", 0.8455, 0.8296, 0.1849], ["O", 0.7571, 0.361, 0.8462], ["O", 0.2421, 0.7755, 0.2259], ["O", 0.3089, 0.9704, 0.0724], ["La", 0.8308, 0.8991, 0.4833], ["Nb", 0.9916, 0.3985, 0.3618], ["O", 0.5586, 0.2475, 0.477], ["O", 0.3601, 0.3417, 0.7955], ["O", 0.736, 0.7647, 0.965], ["Nb", 0.8798, 0.8265, 0.0206], ["O", 0.9615, 0.7321, 0.8925], ["Nb", 0.2303, 0.3256, 0.6926], ["La", 0.3202, 0.512, 0.9238], ["O", 0.1375, 0.2793, 0.3475], ["La", 0.7747, 0.56, 0.919], ["O", 0.9897, 0.6407, 0.66], ["O", 0.5272, 0.7718, 0.7637], ["O", 0.7441, 0.0987, 0.4697], ["O", 0.6837, 0.1416, 0.6931], ["La", 0.4696, 0.4319, 0.4361], ["O", 0.9537, 0.1829, 0.8544], ["O", 0.9827, 0.0518, 0.5391], ["O", 0.3761, 0.8823, 0.6133], ["Nb", 0.8375, 0.2466, 0.9514], ["O", 0.2929, 0.3942, 0.5572]]}, "structure_after_r2scan": {"lattice_angstrom": [[11.157, 0.626, -0.084], [0.626, 11.455, -0.429], [-0.084, -0.429, 11.027]], "sites_fractional": [["La", 0.5652, 0.319, 0.7903], ["O", 0.6605, 0.8216, 0.3699], ["Nb", 0.4143, 0.8704, 0.9809], ["La", 0.3622, 0.9742, 0.2688], ["O", 0.8605, 0.4139, 0.291], ["La", 0.1651, 0.6254, 0.5323], ["Nb", 0.9923, 0.818, 0.7883], ["Nb", 0.5465, 0.8363, 0.4876], ["O", 0.5517, 0.5502, 0.8571], ["La", 0.7379, 0.6327, 0.2564], ["O", 0.0521, 0.7808, 0.4122], ["O", 0.6447, 0.9263, 0.5999], ["Nb", 0.0614, 0.8603, 0.2702], ["O", 0.9148, 0.2228, 0.4111], ["O", 0.2927, 0.9687, 0.8011], ["O", 0.3375, 0.165, 0.2217], ["O", 0.0959, 0.4419, 0.2612], ["Nb", 0.531, 0.435, 0.1344], ["O", 0.4549, 0.8065, 0.1253], ["O", 0.5615, 0.4633, 0.6289], ["Nb", 0.3244, 0.7922, 0.7321], ["O", 0.3641, 0.3965, 0.2369], ["La", 0.153, 0.1003, 0.9288], ["O", 0.8701, 0.8993, 0.7077], ["O", 0.8108, 0.6743, 0.4683], ["O", 0.3953, 0.5767, 0.1017], ["O", 0.1684, 0.2958, 0.0661], ["O", 0.9018, 0.2088, 0.0952], ["Nb", 0.3689, 0.6759, 0.2498], ["Nb", 0.2409, 0.3006, 0.2197], ["O", 0.9315, 0.4053, 0.9814], ["La", 0.8788, 0.2408, 0.641], ["O", 0.4708, 0.1122, 0.6883], ["Nb", 0.072, 0.1083, 0.4352], ["O", 0.4275, 0.7964, 0.3616], ["O", 0.7345, 0.6189, 0.7158], ["Nb", 0.3237, 0.0561, 0.6584], ["Nb", 0.0369, 0.4748, 0.0981], ["O", 0.6764, 0.4836, 0.084], ["Nb", 0.8609, 0.5819, 0.5873], ["O", 0.3112, 0.6015, 0.3759], ["O", 0.9567, 0.0099, 0.3278], ["O", 0.842, 0.4215, 0.5484], ["O", 0.5322, 0.9625, 0.9456], ["O", 0.0508, 0.9368, 0.879], ["O", 0.471, 0.3721, 0.9871], ["O", 0.2214, 0.1826, 0.7446], ["O", 0.7881, 0.9682, 0.0402], ["O", 0.538, 0.5655, 0.2815], ["O", 0.6015, 0.3191, 0.2339], ["Nb", 0.5938, 0.1077, 0.5326], ["La", 0.6862, 0.9951, 0.8268], ["O", 0.307, 0.7558, 0.902], ["O", 0.153, 0.7862, 0.6967], ["Nb", 0.5586, 0.6139, 0.7063], ["O", 0.1444, 0.5411, 0.0164], ["O", 0.0113, 0.5188, 0.4807], ["O", 0.1427, 0.4787, 0.7311], ["O", 0.2408, 0.0942, 0.5145], ["O", 0.1661, 0.9849, 0.3255], ["O", 0.0303, 0.8447, 0.1022], ["O", 0.4813, 0.009, 0.4502], ["La", 0.7774, 0.1814, 0.2499], ["O", 0.0726, 0.2817, 0.5623], ["O", 0.5555, 0.6846, 0.5436], ["O", 0.3602, 0.6303, 0.6739], ["O", 0.6999, 0.1886, 0.9299], ["O", 0.9216, 0.6003, 0.128], ["O", 0.8736, 0.82, 0.2544], ["O", 0.774, 0.3655, 0.8171], ["O", 0.227, 0.7751, 0.2251], ["O", 0.2981, 0.9828, 0.0485], ["La", 0.8453, 0.8954, 0.4728], ["Nb", 0.9863, 0.3748, 0.3902], ["O", 0.5277, 0.2514, 0.4976], ["O", 0.3576, 0.3628, 0.7529], ["O", 0.7256, 0.7311, 0.0702], ["Nb", 0.8562, 0.8261, 0.0785], ["O", 0.9047, 0.7496, 0.9096], ["Nb", 0.2152, 0.3479, 0.6543], ["La", 0.3185, 0.5312, 0.9011], ["O", 0.119, 0.2435, 0.3321], ["La", 0.7788, 0.5657, 0.928], ["O", 0.9746, 0.661, 0.6771], ["O", 0.4977, 0.7787, 0.7874], ["O", 0.7212, 0.076, 0.4219], ["O", 0.6965, 0.1514, 0.6732], ["La", 0.4671, 0.4419, 0.4338], ["O", 0.9533, 0.1736, 0.8384], ["O", 0.9966, 0.0548, 0.5622], ["O", 0.3704, 0.882, 0.5998], ["Nb", 0.8458, 0.2577, 0.9445], ["O", 0.2707, 0.41, 0.5163]]}, "run_times": ["r²SCAN and HSE06 on the channel's crystal in our DFT code (4 atoms): 11 s on 16 vCPUs (Intel Xeon).", "melt and quench of the insulator on the channel with PET-MAD, 10 runs (276 atoms): 836 to 1,440 s each on 16 vCPUs (AMD EPYC, Intel Xeon).", "r²SCAN relaxation of the stack in our DFT code, 10 runs (366 atoms): 447 to 1,563 s each on 16 vCPUs (AMD EPYC, Intel Xeon).", "melt, quench and vibrations of the glass with PET-MAD, on its energy's gradient, 6 runs (93 atoms): 2,427 to 3,972 s each on 4 vCPUs (AMD EPYC).", "r²SCAN relaxation of the glass in our DFT code, 6 runs (93 atoms): 276 to 572 s each on 16 vCPUs (AMD EPYC).", "levels of the glass in our DFT code, once with HSE06 and twice with dielectric-dependent PBE0, 6 runs (93 atoms): 228 to 633 s each on 16 vCPUs (AMD EPYC, Intel Xeon)."]}